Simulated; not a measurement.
{"formula": "MoCrNiRh", "space_group": "Pmmm", "property": "magnetocrystalline anisotropy and orbital moments", "method": {"name": "r²SCAN with spin–orbit coupling, in the projected form, by second variation, summed by tetrahedra", "program": "dft", "known_error": "On 20 ferromagnetic metals in our tests, given their measured structures and orders, it had the measured easy direction for 16 and the anisotropy constant within a factor of two for 10, but another order can reverse its sign. r²SCAN has no unique form for spins that can tilt. On 60 random magnets with small cells, in the DFT code but with smearing, older PAW data and coarser k-meshes, the spin–orbit part in its multicollinear form, which we trust less, differed from the projected form's by a median of 21%, and had the other sign for 6. In the projected form, second variation came within 10% of self-consistent runs for 56 of the 58 of those that had both."}, "notes": ["The anisotropy field is 2K/M, the magnetic hardness is √(K/μ₀M²), and the bound on the energy product is for a coercivity as large as that field.", "The anisotropy is for 0 K, and includes the dipolar energy. We haven't tested the orbital moments against measurements.", "The remaining notes are on the crystal's structure and ground state.", "r²SCAN puts the magnetic metals Cr, Fe and Co too low in energy beside many of their compounds, so one that has been made can seem unstable, most of all where that element is among its competing phases.", "r²SCAN can give a metal moments that are too large, or that the real one lacks, and can choose the wrong order."], "structure": {"cell": {"a": 3.694, "b": 3.697, "c": 3.821}, "sites": [["Mo", "1a", 0, 0, 0], ["Cr", "1f", 0.5, 0.5, 0], ["Ni", "1d", 0.5, 0, 0.5], ["Rh", "1g", 0, 0.5, 0.5]], "relaxed_in": "r²SCAN", "starting_structure": "a calculated one from the Alexandria database"}, "values": {"anisotropy_constant_MJ_per_m3": 0.82, "anisotropy_energy_meV_per_magnetic_atom": 0.27, "easy_axis": "b", "hard_axis": "c", "direction_is_clear_of_the_k_point_error": true, "anisotropy_field_T": 8.7, "magnetic_hardness_parameter": 4.29, "bound_on_the_energy_product_kJ_per_m3": 11, "spin_magnetisation_T": 0.24, "orbital_moments_μB": {"spins along b": {"Mo": -0.003, "Cr": 0.001, "Ni": 0.021, "Rh": 0.009}, "spins along a": {"Mo": -0.01, "Cr": -0.009, "Ni": 0.025, "Rh": 0.003}}}, "ground_state": {"method": "r²SCAN", "program": "dft", "energy_above_hull_meV_per_atom": 97, "magnetic_order": "ferrimagnetic"}, "notes_on_the_results": {"notes": ["Spin–orbit coupling is added to the collinear state by second variation. In r²SCAN the spin moments within atomic spheres are Mo −0.74, Cr 2.21, Ni −0.32, Rh −0.10 μB. The magnetic atoms are taken to be those of Cr.", "The easiest direction is b. Spins along a cost 0.268 meV per magnetic atom more, and along c, the hardest, 0.346. The barrier between the first two is K = 0.82 MJ/m³, to within about 0.06 from the k-points and how they are summed.", "In meV per magnetic atom, the energy along a less that along b is made of +0.243 from spin–orbit coupling in second variation with smearing, +0.035 from removing the smearing and −0.010 from the dipolar fields between the atoms (without a sample's shape). Half the change in each element's spin–orbit energy is Mo +0.061, Cr −0.082, Ni +0.061, Rh +0.184. That splits what two elements cause together equally between them, and would add up to the first part if second order were exact.", "Orbital moments are means over a site's atoms, projected on orthogonalised (Löwdin) atomic orbitals, in second variation, and positive where parallel to the atom's spin.", "The dipolar part is summed over the spin density of the run without spin–orbit coupling. It leaves out each atom's field on itself, taking an atom to be all the points that lie nearest to it. With touching spheres as the atoms, it would be −0.011 meV per magnetic atom, in place of −0.010.", "In its projected form, r²SCAN sees the spin density only along the direction that is being tested, so a tilt of the spins away from that direction has no exchange field.", "The finest k-mesh has 5,488 points. The directions' energies are summed on it by tetrahedra, which have no smearing but converge more slowly with the k-mesh. The density, the spin and orbital moments and the elements' shares have a Gaussian smearing of 0.1 eV. The PAW data and the cutoff, of 528 eV, are the defaults of the DFT code."]}, "run_times": {"this_property": ["r²SCAN single point (4 atoms, 686 k-points, spin-polarised): 10 s on 4 vCPUs (Intel Xeon).", "NumPy and SciPy, dipolar sum over the spin density: 1 s on 4 vCPUs (Intel Xeon).", "r²SCAN single point with force-theorem magnetic anisotropy, continued from the converged state (4 atoms, 686 k-points, 5,488-point k-mesh for the non-self-consistent bands, spin-polarised): 65 s on 4 vCPUs (Intel Xeon).", "Together these used 5.1 vCPU-minutes."]}}